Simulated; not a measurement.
{"material": "amorphous SiO₂/largely crystalline HfO₂ with an oxide layer of 50% Ca and 50% Dy", "family": "dipole layers between amorphous silica and largely crystalline hafnia", "design": {"dopant": "Ca", "codopant": "Dy", "share": 50}, "added_cations_1e14_per_cm2": {"Ca": 3.63, "Dy": 3.63}, "method": "Learned potentials made this structure. NEP89 quenched the two films, and PET-MAD relaxed them, and then, with every mass set to 25 u, melted the middle of the stack at 5000 K, held it at 3200 K for 4.5 ps, cooled it to 1400 K in 9 ps and then to 100 K, and relaxed it. r²SCAN in our DFT code at 500 eV (PAW, Γ point, dipole correction) then relaxed it for up to 12 steps, towards 0.12 eV/Å. Atoms tagged 0 stayed where the potentials put them, and those tagged 2 moved as one body. The undoped stacks' and crystalline oxides' values were calculated beforehand in our DFT code, with the same PAW files. A threshold shift is the vacuum step of a blank, which is the same stack with a layer of HfO₂, less this stack's. The learned potential is poor for open 4f shells, so it melted Y in place of Dy, and only the DFT relaxation tells the two apart. There Dy is trivalent, with its 4f electrons held in the core, so their levels are left out of the gap.", "check_against_measurements": "This method missed its check: for six elements, differences between mean shifts were 0.32 V off, where 0.25 was allowed and predicting no change gives 0.44. That supports a large change's direction, and not its size. The other quantities are unchecked. No measured shift was compared for Ca. Measured with Dy alone, in other stacks: about −0.25 V from a 1 nm cap, of which an unknown share reached the interface (Van Elshocht et al., Journal of Vacuum Science and Technology B 27, 209, 2009).", "limits": "There is no silicon channel, gate metal or fixed charge, and the layer was put at the interface by hand. The potentials have no explicit long-range electrostatics. PET-MAD's energies favour large dipoles more than r²SCAN's do, so it probably exaggerates differences between layers. The slab's free faces can set its gap. The melt's height is fixed by an assumed volume for each oxide, which the added thickness mostly repeats.", "note": "This is one small glass. Its step scatters from glass to glass by 0.6 to 1.2 V, depending on the layer, so only the mean of many is a prediction. A state's shares are as our DFT code divides it among the atoms, and another division would give other shares.", "caution": "Some of these results are doubtful; see the notes after them.", "zero_of_the_shifts": "The blank only adds HfO₂ to HfO₂, which should shift nothing, yet its vacuum step lies 0.26 ± 0.05 V from that of the stack with no layer, for an unknown cause. So the zero of these shifts is unsure by about that much, and those from the blank were mostly more negative than the measured ones.", "threshold_shift_of_all_cells_V": {"mean": -0.68, "standard_error": 0.082, "cells": 128, "mean_from_the_stack_with_no_layer": -0.415}, "r2SCAN": {"vacuum_step_hafnia_less_silica_eV": -1.445, "slab_gap_eV": 3.85, "highest_filled_state_shares": {"Si": 0.02, "O": 0.93, "Hf": 0.03, "Ca": 0.0, "Dy": 0.01}, "lowest_empty_state_shares": {"Si": 0.03, "O": 0.51, "Hf": 0.15, "Ca": 0.12, "Dy": 0.2}, "threshold_shift_V": 0.049, "largest_force_left_eV_per_angstrom": 0.094, "dopants": {"Ca": {"effective_coordination_number": 5.24, "oxygen_bond_angstrom": 2.331, "share_of_its_oxygens_on_Si": 0.33, "share_of_its_oxygens_on_Hf": 0.71}, "Dy": {"effective_coordination_number": 5.62, "oxygen_bond_angstrom": 2.262, "share_of_its_oxygens_on_Si": 0.43, "share_of_its_oxygens_on_Hf": 0.62}}, "Si_O_Si_bridges": 43, "oxygens_on_one_Si": 10, "O_O_bonds": 0}, "structure_from_the_learned_potentials": {"cell_angstrom": [10.5, 10.5, 29.0], "elements": "Si O O Si O O O O O O O O O O Si O O O O Si O Si O Si O O O Si O O Si O Si Si O O O O O Si O O Si Si Si Si Si O O O O O O Si Si O O O Si Si Si Si O O O O O O Si Si O O O O Hf O O Hf Hf O O Hf O O O O O Hf Hf O O Hf Hf O O Hf O O O O O Hf O O O Hf Hf Hf O O Hf O O O Hf O O O O O O O O Hf O Hf Hf Hf Hf O O O O O O O O Hf Hf Hf Hf O O O O Ca O O Dy Dy Ca O Dy Ca Dy O Ca O O O O O", "tags": "100111110011010010000000101011011001100100010100000110010011110011111001221221222221111112221121211121212221121212221122112211212111221212221111111111111111111111", "positions_angstrom": [[5.667, 5.399, 10.074], [6.033, 1.217, 6.489], [3.886, 8.082, 8.805], [4.262, 4.155, 12.469], [0.948, 1.401, 12.132], [9.096, 7.302, 10.734], [10.196, 0.223, 10.099], [7.017, 4.692, 10.622], [4.447, 2.524, 8.215], [1.002, 2.716, 5.452], [4.255, 6.47, 15.987], [4.233, 5.344, 13.578], [8.086, 0.843, 8.174], [1.49, 7.834, 9.912], [3.244, 1.565, 8.745], [6.092, 9.52, 8.021], [2.882, 3.277, 12.503], [9.304, 9.105, 8.224], [6.905, 5.936, 6.217], [1.547, 9.244, 6.056], [5.449, 5.414, 8.468], [9.769, 4.477, 8.684], [0.288, 3.91, 7.584], [2.596, 6.413, 6.179], [7.946, 2.79, 12.263], [10.462, 9.365, 5.776], [7.786, 9.857, 10.388], [6.982, 0.121, 7.191], [4.091, 3.698, 15.719], [4.502, 4.635, 10.95], [2.14, 1.703, 6.067], [9.401, 4.878, 11.906], [3.672, 5.196, 15.142], [4.805, 9.402, 8.992], [7.857, 9.764, 6.123], [9.02, 3.407, 9.706], [3.347, 7.681, 11.836], [8.753, 5.523, 7.994], [1.642, 5.239, 5.581], [2.551, 1.767, 11.878], [5.622, 3.816, 6.316], [9.032, 7.354, 6.16], [8.516, 5.862, 6.43], [6.969, 2.771, 13.592], [4.952, 2.414, 6.665], [0.166, 10.495, 11.634], [9.152, 8.893, 6.588], [4.192, 6.049, 6.159], [2.104, 0.169, 5.515], [2.278, 7.878, 5.474], [9.487, 4.816, 5.569], [2.825, 1.841, 10.282], [1.256, 9.309, 11.937], [5.515, 5.344, 6.832], [2.284, 7.912, 8.556], [5.024, 9.426, 10.594], [2.138, 6.531, 7.734], [2.01, 1.713, 7.703], [8.814, 10.269, 9.266], [1.788, 7.862, 11.483], [10.107, 6.147, 11.034], [8.338, 3.902, 11.11], [3.814, 0.082, 8.583], [1.738, 9.137, 7.659], [0.166, 5.362, 9.724], [9.509, 10.234, 12.736], [5.659, 6.924, 10.57], [3.412, 0.774, 12.772], [4.888, 8.056, 11.457], [0.465, 4.179, 5.994], [3.65, 2.209, 5.717], [5.782, 8.196, 12.757], [7.172, 10.223, 23.482], [1.924, 3.212, 23.499], [7.264, 8.584, 19.301], [1.924, 10.216, 23.487], [4.367, 6.709, 23.548], [1.87, 8.333, 19.382], [5.796, 3.212, 22.008], [9.611, 3.216, 23.545], [7.171, 3.219, 23.475], [0.551, 10.217, 22.015], [9.613, 6.719, 23.539], [3.127, 6.471, 19.194], [8.553, 7.113, 19.041], [6.057, 10.22, 19.885], [0.775, 3.226, 19.997], [7.194, 10.444, 15.96], [9.992, 6.577, 17.738], [1.924, 6.719, 23.498], [4.368, 3.207, 23.543], [0.553, 3.218, 22.024], [1.797, 4.934, 19.447], [10.305, 6.992, 15.832], [9.937, 4.967, 21.73], [4.431, 10.359, 17.579], [1.96, 8.464, 21.535], [1.044, 10.231, 19.806], [3.426, 1.303, 16.472], [10.37, 3.333, 15.37], [7.208, 8.466, 21.53], [9.532, 8.562, 14.93], [9.935, 8.468, 21.724], [3.719, 1.022, 19.04], [1.963, 4.969, 21.542], [8.466, 8.467, 23.112], [3.216, 1.459, 23.12], [7.246, 1.413, 19.405], [8.588, 5.242, 17.124], [7.21, 4.974, 21.526], [1.876, 1.583, 19.407], [4.367, 10.209, 23.546], [0.661, 6.677, 19.838], [9.613, 10.217, 23.538], [8.463, 1.467, 23.109], [7.207, 1.468, 21.524], [0.776, 1.516, 17.698], [8.717, 1.236, 16.194], [9.936, 1.47, 21.725], [4.68, 1.46, 21.724], [3.382, 8.745, 18.129], [2.826, 3.461, 18.49], [4.685, 4.963, 21.733], [3.216, 8.459, 23.121], [8.222, 2.849, 18.368], [4.766, 6.861, 18.108], [8.463, 4.967, 23.112], [10.119, 10.325, 17.524], [5.798, 10.213, 22.013], [0.483, 8.504, 17.957], [5.93, 7.01, 19.8], [8.573, 9.097, 16.766], [1.96, 1.472, 21.536], [4.684, 8.461, 21.73], [0.763, 4.985, 17.744], [7.173, 6.718, 23.492], [8.587, 10.367, 19.006], [0.554, 6.718, 22.021], [5.802, 6.713, 22.018], [3.219, 4.96, 23.126], [8.685, 3.389, 16.464], [5.141, 10.03, 15.582], [6.166, 1.106, 17.547], [2.069, 5.08, 15.104], [9.275, 7.342, 13.434], [7.403, 5.003, 19.226], [0.935, 6.556, 11.998], [7.55, 3.679, 14.787], [4.846, 3.048, 17.907], [7.963, 8.575, 12.087], [5.641, 7.902, 14.875], [6.001, 8.559, 17.61], [1.779, 3.297, 16.48], [0.027, 5.527, 14.105], [4.421, 1.362, 14.534], [0.228, 10.089, 15.522], [10.087, 1.32, 14.258], [5.551, 5.077, 17.915], [6.695, 1.317, 14.273], [7.594, 9.164, 14.472], [5.964, 3.004, 19.847], [5.446, 3.14, 13.042]]}, "structure_after_r2SCAN": {"cell_angstrom": [10.5, 10.5, 29.0], "elements": "Si O O Si O O O O O O O O O O Si O O O O Si O Si O Si O O O Si O O Si O Si Si O O O O O Si O O Si Si Si Si Si O O O O O O Si Si O O O Si Si Si Si O O O O O O Si Si O O O O Hf O O Hf Hf O O Hf O O O O O Hf Hf O O Hf Hf O O Hf O O O O O Hf O O O Hf Hf Hf O O Hf O O O Hf O O O O O O O O Hf O Hf Hf Hf Hf O O O O O O O O Hf Hf Hf Hf O O O O Ca O O Dy Dy Ca O Dy Ca Dy O Ca O O O O O", "tags": "100111110011010010000000101011011001100100010100000110010011110011111001221221222221111112221121211121212221121212221122112211212111221212221111111111111111111111", "positions_angstrom": [[5.617, 5.422, 10.065], [6.033, 1.217, 6.489], [3.886, 8.082, 8.805], [4.164, 4.29, 12.402], [0.916, 1.482, 12.096], [9.055, 7.384, 10.692], [10.202, 0.253, 10.085], [6.95, 4.7, 10.628], [4.447, 2.524, 8.215], [1.002, 2.716, 5.452], [4.145, 6.767, 15.84], [4.103, 5.536, 13.429], [8.086, 0.843, 8.174], [1.467, 7.884, 9.899], [3.244, 1.565, 8.745], [6.092, 9.52, 8.021], [2.84, 3.329, 12.51], [9.304, 9.105, 8.224], [6.905, 5.936, 6.217], [1.547, 9.244, 6.056], [5.449, 5.414, 8.468], [9.769, 4.477, 8.684], [0.288, 3.91, 7.584], [2.596, 6.413, 6.179], [7.945, 2.882, 12.281], [10.462, 9.365, 5.776], [7.78, 9.949, 10.37], [6.982, 0.121, 7.191], [3.994, 4.001, 15.602], [4.387, 4.687, 10.861], [2.14, 1.703, 6.067], [9.334, 4.99, 11.876], [3.571, 5.486, 15.004], [4.805, 9.402, 8.992], [7.857, 9.764, 6.123], [9.006, 3.435, 9.719], [3.299, 7.758, 11.826], [8.753, 5.523, 7.994], [1.642, 5.239, 5.581], [2.525, 1.822, 11.857], [5.622, 3.816, 6.316], [9.032, 7.354, 6.16], [8.516, 5.862, 6.43], [6.899, 2.995, 13.553], [4.952, 2.414, 6.665], [0.142, 10.564, 11.63], [9.152, 8.893, 6.588], [4.192, 6.049, 6.159], [2.104, 0.169, 5.515], [2.278, 7.878, 5.474], [9.487, 4.816, 5.569], [2.812, 1.882, 10.268], [1.22, 9.376, 11.937], [5.515, 5.344, 6.832], [2.284, 7.912, 8.556], [5.033, 9.437, 10.592], [2.138, 6.531, 7.734], [2.01, 1.713, 7.703], [8.829, 10.29, 9.25], [1.742, 7.93, 11.471], [10.063, 6.225, 10.987], [8.306, 3.973, 11.097], [3.814, 0.082, 8.583], [1.738, 9.137, 7.659], [0.147, 5.399, 9.714], [9.484, 10.333, 12.737], [5.621, 6.939, 10.578], [3.39, 0.832, 12.742], [4.849, 8.073, 11.458], [0.465, 4.179, 5.994], [3.65, 2.209, 5.717], [5.752, 8.203, 12.75], [7.015, 10.578, 23.327], [1.767, 3.567, 23.345], [7.138, 8.919, 19.172], [1.767, 10.572, 23.332], [4.21, 7.064, 23.394], [1.742, 8.668, 19.236], [5.639, 3.567, 21.853], [9.454, 3.571, 23.391], [7.014, 3.574, 23.321], [0.394, 10.572, 21.861], [9.456, 7.074, 23.384], [2.982, 6.814, 19.05], [8.408, 7.446, 18.905], [5.883, 10.562, 19.703], [0.626, 3.579, 19.847], [7.093, 10.744, 15.882], [9.87, 6.903, 17.612], [1.767, 7.074, 23.343], [4.21, 3.562, 23.388], [0.396, 3.573, 21.87], [1.658, 5.272, 19.29], [10.242, 7.355, 15.741], [9.779, 5.322, 21.575], [4.342, 10.699, 17.533], [1.803, 8.82, 21.381], [0.886, 10.584, 19.63], [3.314, 1.644, 16.403], [10.276, 3.622, 15.24], [7.051, 8.821, 21.376], [9.453, 8.905, 14.802], [9.778, 8.823, 21.569], [3.59, 1.386, 18.941], [1.806, 5.324, 21.388], [8.309, 8.822, 22.958], [3.059, 1.814, 22.966], [7.126, 1.763, 19.27], [8.483, 5.563, 16.979], [7.053, 5.33, 21.372], [1.739, 1.942, 19.266], [4.21, 10.564, 23.391], [0.517, 7.015, 19.682], [9.456, 10.572, 23.384], [8.306, 1.822, 22.955], [7.05, 1.823, 21.369], [0.638, 1.884, 17.565], [8.618, 1.545, 16.104], [9.778, 1.825, 21.571], [4.523, 1.815, 21.57], [3.273, 9.088, 18.017], [2.702, 3.798, 18.367], [4.528, 5.318, 21.578], [3.059, 8.814, 22.967], [8.137, 3.186, 18.28], [4.629, 7.189, 17.981], [8.306, 5.322, 22.958], [10.022, 10.664, 17.426], [5.64, 10.568, 21.858], [0.377, 8.833, 17.825], [5.779, 7.356, 19.665], [8.503, 9.414, 16.657], [1.803, 1.827, 21.381], [4.526, 8.816, 21.576], [0.629, 5.295, 17.59], [7.016, 7.073, 23.337], [8.441, 10.689, 18.893], [0.397, 7.073, 21.866], [5.645, 7.068, 21.864], [3.062, 5.315, 22.971], [8.617, 3.694, 16.372], [5.025, 10.357, 15.526], [6.072, 1.461, 17.425], [1.971, 5.386, 14.996], [9.199, 7.568, 13.392], [7.263, 5.335, 19.082], [0.87, 6.637, 11.977], [7.449, 3.958, 14.714], [4.718, 3.376, 17.763], [7.87, 8.655, 12.037], [5.53, 8.242, 14.859], [5.901, 8.869, 17.467], [1.693, 3.592, 16.346], [-0.085, 5.8, 14.094], [4.312, 1.651, 14.469], [0.145, 10.439, 15.434], [9.958, 1.624, 14.128], [5.411, 5.416, 17.792], [6.588, 1.569, 14.249], [7.492, 9.459, 14.383], [5.836, 3.352, 19.699], [5.402, 3.353, 12.97]]}, "notes_on_the_results": {"known_limit": "Where our DFT code holds a lanthanide's 4f shell in the core, it uses pslibrary's PAW files with an added f projector. That projector was set by agreement with VASP, so a repeat in VASP isn't wholly independent. "}, "run_times": ["melt and quench of 2 cells with the learned potential PET-MAD, 64 runs (162 atoms): 2,986 to 5,353 s each on 4 vCPUs (AMD EPYC, Intel Xeon).", "r²SCAN relaxation in our DFT code, 128 runs (162 atoms): 137 to 1,012 s each on 16 vCPUs (AMD EPYC, Intel Xeon).", "HSE06 single point in our DFT code, 4 runs (162 atoms): 480 to 729 s each on 16 vCPUs (AMD EPYC)."]}